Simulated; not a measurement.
{"what": "The passage of one Rh atom through monolayer h-BN with a four-atom hole (one N and its three neighbours).", "series": ["Metals through monolayer h-BN with a four-atom hole (one N and its three neighbours) (the metal changes)", "Rh through openings in monolayer h-BN (the opening changes)"], "method": "Plane-wave PAW DFT in our DFT code, with a smooth cutoff about 510 eV, Gaussian smearing of 0.01 eV, a dipole correction and a search for lower electronic states at each minimum and top. Structures, and every value that names no other method, are from r²SCAN+rVV10 on Γ alone, at its own lattice constant. The values of HSE06+rVV10, rev-vdW-DF2, RPBE are single points at those structures, and not their own minima or saddles. HSE06's rVV10 has our DFT code's own fitted damping. RPBE has no dispersion. The periodic cell is neutral, with one guest, and the sheet free-standing, with no substrate, metal film or field. Energies are static, with no zero-point or thermal terms, and with collinear spin and no spin–orbit coupling.", "search": "The learned potential PET-MAD-S 1.6 proposed the structures: it dropped the atom on up to ten spots of each face (or of one, where they're alike) and put it at 16 random places in the sheet, all within 3.1 Å of the defect's middle, and relaxed 1 way through, of which 1 had its minima relaxed in DFT. The minima and tops given here were then relaxed in r²SCAN+rVV10, with every atom free and the cell fixed, the tops by a climbing elastic band. The atom was also dropped into the widest channel, and straight over the potential's best landing, in r²SCAN+rVV10 itself. The path is the lowest over all those hops, which may be joined through copies by symmetry. Hops that looked far lower than the highest weren't climbed. No path was tried on which the atom stays behind in place of one of the sheet's, so a lower route may exist.", "lab_check": "The barriers are unchecked, as we found no measured one for a metal's passage through a known opening. Against related measurements, mostly on supported sheets or bulk crystals, r²SCAN+rVV10 missed two of our marks. Taking a top under the free atom's energy plus 0.3 eV as passable, it gave 4 of 5 reported outcomes (3 of them inferred with DFT's help), but not the only one that was blocked, Au at bilayer silica. For K on graphene it gave a binding 46% (0.46 eV) stronger, and a height just over 7% lower, than those on graphite, against marks of 25% and 7%. It met our marks on 6 bond lengths in graphene's holes (1.2% off on average; 4 are EXAFS fits of N-doped carbon powders) and on adatoms' sites and magnetism (5 of 6 right, but not Co's site).", "known_errors": "The search can miss a lower path or minimum. A second one, with other random starts and twice the effort, moved 5 of 58 random cases' barriers by over 0.1 eV: one down by 0.4 eV (53%), and four up by 8 to 14%. Another learned potential led DFT to a barrier over 0.1 eV lower in 2 of 27 (by 4 to 5%), and to such a deeper minimum in 1 of 28 (by 7% of its binding). Cells about twice as large moved 10 barriers by 0.05 eV on average (1.5% of their mean, but 45% of the smallest), and their binding energies by up to 7%, though the cases that depend most on the k-mesh weren't among them. In 4 cases VASP, on the same structures, differed by up to 0.02 eV in the barrier (at most 8%) and up to 0.13 eV in the binding energy (29% of that one).", "definitions": "A minimum counts if the guest has pulled none of the sheet's atoms from its place and lies within 3.9 Å of the defect's axis, or else only where no other was found. A landing is the lowest such one that an atom dropped from that side relaxed into, which can lie within the sheet, or at which the proposed paths stopped at over 0.5 Å from the middle on that side, if the way from there has the same top. A barrier is the path's top over that landing, so it leaves out the energy to get away again afterwards. The binding energy is the free atom's and the empty sheet's, less that of the deepest minimum that counts, which needn't lie on the path. A height is over the sheet's middle plane, as that lies about the atom. The solid metal is fcc Rh.", "empty_sheet": {"cell": "B33N35", "unstrained_lattice_constant_A": 2.499, "faces_are_alike": true, "widest_straight_channel_radius_to_the_nuclei_A": 2.3, "buckling_A": 0.0, "cell_moment_muB": {"r²SCAN+rVV10": 0.0, "HSE06+rVV10": 0.0, "rev-vdW-DF2": 0.0, "RPBE": 0.0}, "highest_filled_and_lowest_empty_level_from_the_upper_vacuum_eV": {"r²SCAN+rVV10": [-5.93, -3.62], "HSE06+rVV10": [-6.51, -3.04]}, "about": "This is the lowest form that was found from starts near the plain cut. One whose atoms have hopped to other sites could be lower.", "largest_move_as_the_opening_relaxed_A": 0.48}, "free_atom_moment_muB": {"r²SCAN+rVV10": 3.0, "HSE06+rVV10": 3.0, "rev-vdW-DF2": 3.0, "RPBE": 3.0}, "outcome": "From above the atom relaxes as far as it does from below, so no barrier was found on the way in. What holds it back is the depth of its minimum. In r²SCAN+rVV10 the opening holds the atom 6.6 eV more tightly than the perfect sheet does, so getting away costs more than passing.", "energies": {"barrier_from_above_eV": {"r²SCAN+rVV10": 0.0}, "binding_energy_eV": {"r²SCAN+rVV10": 7.63, "HSE06+rVV10": 7.1, "rev-vdW-DF2": 6.72, "RPBE": 5.48}, "deepest_minimum_over_the_solid_metal_eV": {"r²SCAN+rVV10": -1.84}, "deepest_minimum_over_an_adatom_on_the_perfect_sheet_eV": {"r²SCAN+rVV10": -6.63, "HSE06+rVV10": -6.15, "rev-vdW-DF2": -5.39, "RPBE": -4.89}}, "agreement": {"binding_energy": "The 4 functionals span 2.15 eV (28% of r²SCAN+rVV10's value), and agree on the sign."}, "landing_from_above": {"height_A": -0.02, "nearest_neighbours_A": {"N": [1.84, 1.98, 2.29], "B": [2.46]}, "guest_hirshfeld_moment_muB": 1.3, "guest_bader_charge_e": 1.0, "largest_move_of_a_sheet_atom_A": 0.62, "cell_moment_muB": {"r²SCAN+rVV10": 3.0, "HSE06+rVV10": 3.0, "rev-vdW-DF2": 3.0, "RPBE": 3.0}, "highest_filled_and_lowest_empty_level_from_the_upper_vacuum_eV": {"r²SCAN+rVV10": [-5.98, -5.06], "HSE06+rVV10": [-6.46, -4.76]}}, "structures": {"about": "Cartesian positions in Å, from r²SCAN+rVV10, of the guest and of 24 of the sheet's atoms about its way.", "cell": [[14.996, 0.0, 0.0], [-7.498, 12.987, 0.0], [0.0, 0.0, 14.0]], "empty": ["B -2.51 2.80 0.00", "N -1.40 1.83 0.00", "B 1.17 -3.57 0.00", "N 2.45 -4.28 0.00", "N 0.89 -2.13 0.00", "N 2.29 0.29 0.00", "B 0.00 2.41 0.00", "N 1.40 1.83 0.00", "N 0.00 4.07 0.00", "B 3.66 -3.52 0.00", "B 2.09 -1.20 0.00", "N 3.52 -2.03 0.00", "B 3.68 0.77 0.00", "B 2.51 2.80 0.00", "N 3.78 2.18 0.00", "N -2.45 -4.28 0.00", "N -3.52 -2.03 0.00", "B -3.68 0.77 0.00", "N -2.29 0.29 0.00", "N -3.78 2.18 0.00", "B -1.17 -3.57 0.00", "N 0.00 -4.37 0.00", "B -2.09 -1.20 0.00", "N -0.89 -2.12 0.00"], "landing_from_above": ["Rh 0.25 -0.78 0.00", "B -2.53 2.87 0.08", "N -1.27 2.20 0.18", "B 1.27 -3.64 0.20", "N 2.52 -4.35 0.19", "N 1.38 -2.21 0.27", "N 2.43 -0.06 0.08", "B -0.02 2.82 -0.11", "N 1.23 2.26 -0.41", "N -0.01 4.31 -0.03", "B 3.78 -3.63 0.16", "B 2.61 -1.46 0.18", "N 3.82 -2.20 0.14", "B 3.66 0.69 -0.02", "B 2.49 2.87 -0.21", "N 3.72 2.14 -0.10", "N -2.47 -4.29 -0.03", "N -3.74 -2.14 -0.13", "B -3.77 0.76 -0.13", "N -2.57 0.01 -0.34", "N -3.78 2.18 0.01", "B -1.22 -3.54 0.03", "N 0.01 -4.31 0.12", "B -2.48 -1.41 -0.13", "N -1.24 -2.08 -0.03"]}, "run_times": ["relaxation with r²SCAN+rVV10 in our DFT code (2 atoms): 4 s on 8 vCPUs (AMD EPYC).", "starting structures, relaxed by the learned potential PET-MAD-S 1.6 (68 atoms): 63 s on 4 vCPUs (AMD EPYC).", "r²SCAN+rVV10 relaxations in our DFT code, with searches for lower electronic states, 24 runs (68 to 69 atoms): 26 to 732 s each on 16 vCPUs (AMD EPYC, Intel Xeon).", "a search for resting places and paths, by the learned potential PET-MAD-S 1.6 (69 atoms): 258 s on 8 vCPUs (AMD EPYC).", "single points in our DFT code, with searches for lower electronic states, by r²SCAN+rVV10, rev-vdW-DF2, RPBE, 3 runs (1 to 69 atoms): 53 to 280 s each on 16 vCPUs (AMD EPYC).", "HSE06+rVV10 single point in our DFT code, started from r²SCAN+rVV10's, with searches for lower electronic states, 3 runs (1 to 69 atoms): 14 to 36 s each on one H200.", "r²SCAN+rVV10 relaxation of the solid metal in our DFT code (1 atoms): 10 s on 8 vCPUs (AMD EPYC)."]}